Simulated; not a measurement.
{"step": "CH3C(CH2)NCH* → CH3C(CH)NCH* + H*", "face": "CoSi₂(111)", "about": "Part of a network of reactions for the thermal atomic layer deposition of CoSi2 on itself. The slab was cut from the crystal at rev-vdW-DF2's lattice (a = 5.349 Å), and is 10.7 Å thick, with its lowest 50% of atoms held and Si outermost. In rev-vdW-DF2 it had the lowest surface energy of 18 endings of 9 low-index faces that aren't polar, each in its smallest cell, at chemical potentials midway between those of the film's equilibria with its two neighbouring solids. In rev-vdW-DF2's tests of this slab with Cl, CO and an adatom, a finer k-mesh than the energies' moved an energy of adsorption by up to 0.02 eV (1.6%), a wider cell (where the site was the same) by 0.01 eV (1.2%), and more held layers by 0.09 eV (7.5%), where the percentages are of those energies' mean size.", "method": "Plane-wave PAW DFT in our DFT code. rev-vdW-DF2 made the structures and vibrations, from starts that learned potentials proposed, and r²SCAN+rVV10, optB88-vdW and RPBE are single points on those structures. optB88-vdW is close kin to rev-vdW-DF2, so their agreement shows little, and RPBE has no dispersion, so it binds large fragments too weakly. A star marks what is adsorbed. Each fragment is alone in its cell on a clean face, where a film that grows is crowded and rough. Energies are electronic, with no zero-point energy unless they say so. The slab is Co36Si72, with its lowest 54 atoms held, in a cell of 1.12 nm² by 27.5 Å, with a dipole correction. Its k-mesh is 2×2 shifted for structures and 3×3 shifted for energies, which are extrapolated from a Gaussian smearing of 0.2 eV. Each energy had a search for lower electronic states. rev-vdW-DF2's also tested for a magnet, and the other methods have spin only where it found one. Wavenumbers are with the slab held still, so by the reduced mass the stretch of a bond to one of its atoms is too low, by up to about half where that atom is much the lighter. Reactants and products are each at their lowest found, and apart, from runs that aren't among those timed here. Atoms count as bonded within 1.22 times the sum of their covalent radii plus 0.1 Å, and hollows of different stacking aren't told apart.", "search": "The learned potential PET-MAD began 18 scans and 40 guesses with the bonds half made, and refined the lowest, which it also tried at 24 other places. Another learned potential climbed from 32 copies of the lowest tops. DFT tried 2 of the lowest paths, and a lower one may exist. Moves between sites and conformers are taken to be faster than the step. One calculator jumped between all these structures, which is the likely cause of any warning on its trajectory's energy.", "known_errors": ["Against 15 barriers of small molecules on Ru, Rh, Ir and NiAl, derived from measurements (three are those of functionals that match molecular beams, one of them RPBE), the mean absolute error was 0.41 eV (46% of the mean size) in rev-vdW-DF2, 0.50 (55%) in r²SCAN+rVV10, 0.35 (39%) in optB88-vdW and 0.16 (18%) in RPBE. On average rev-vdW-DF2 put the 7 from the gas 0.56 eV (77%) too low, the 5 splittings on the surface 0.29 eV (31%) too low and the 3 recombinations 0.28 eV (22%) too high. In rev-vdW-DF2, 29 differences between them of over 0.2 eV (0.87 on average) were 58% off, and 86% had the right sign. So rev-vdW-DF2 missed our pass mark (0.2 eV and 25%, with differences under 50% off and 85% right in sign). RPBE met it. Trends between faces are barely tested. No measured case had a halogen, a precursor or a large ligand, or was on Mo or a silicide.", "A random 162 steps were searched again on PET-MAD alone, about three times as hard and from another seed. In rev-vdW-DF2 its top was over 0.1 eV lower (about 14% of a typical barrier) in 24, and that much higher in 11. Only 10 of the lower ones were converged saddles that lead to the products, and those were at most 0.5 eV lower.", "As a test of the program alone, VASP made r²SCAN+rVV10 single points on the same structures for 1099 steps of smaller fragments without spin. Its barriers differed from our DFT code's by a mean 0.004 eV (0.6% of their mean size), and by at most 0.03."], "outcome": "The top is a saddle that was converged on DFT's forces, with a negative curvature along its mode. DFT relaxations from its two sides gave the structures before and after it. Those could stop at 0.05 eV/Å, so either may be a shelf and no true minimum.", "top_above_the_reactants_eV": {"rev-vdW-DF2": 0.38, "r²SCAN+rVV10": 0.36, "optB88-vdW": 0.51, "RPBE": 0.65, "range": "0.29 eV, 61% of their mean size (0.15 eV without RPBE)"}, "reaction_energy_eV": {"rev-vdW-DF2": -0.21, "r²SCAN+rVV10": -0.27, "optB88-vdW": -0.11, "RPBE": 0.03, "range": "0.30 eV, 194% of their mean size (0.16 eV without RPBE)", "signs": "too near zero to tell"}, "rates": {"about": "By transition-state theory, at kT/h over the highest in free energy of the top and the two sides, with no tunnelling, diffusion or count of equivalent paths. Where two fragments meet, a constant is per site, and is to be multiplied by both coverages. The adsorbate's atoms vibrate harmonically on a rigid slab, with imaginary modes and those under 50 cm⁻¹ raised to that, which understates the entropy of what is loosely bound.", "°C": [200, 300, 400], "forward": {"rev-vdW-DF2_zero_point_change_to_the_top_eV": -0.15, "rev-vdW-DF2_prefactor_over_the_top_at_300_°C_per_s": "2.6e+12", "log10_rate_constant_per_s": {"rev-vdW-DF2": [10.0, 10.4, 10.8], "r²SCAN+rVV10": [10.2, 10.6, 10.9], "optB88-vdW": [8.6, 9.3, 9.8], "RPBE": [7.0, 8.0, 8.7], "range": [3.2, 2.6, 2.2], "range_without_RPBE": [1.6, 1.3, 1.1]}}, "backward": {"rev-vdW-DF2_zero_point_change_to_the_top_eV": -0.03, "rev-vdW-DF2_prefactor_over_the_top_at_300_°C_per_s": "1.7e+13", "log10_rate_constant_per_s": {"rev-vdW-DF2": [7.2, 8.3, 9.1], "r²SCAN+rVV10": [6.8, 8.0, 8.8], "optB88-vdW": [6.9, 8.1, 8.9], "RPBE": [6.9, 8.1, 8.9], "range": [0.4, 0.3, 0.3], "range_without_RPBE": [0.4, 0.3, 0.3]}}}, "in_rev-vdW-DF2": {"apart": {"CH3C(CH2)NCH*": "C to 1 Co and 1 Si; C to 1 Si", "CH3C(CH)NCH*": "C to 1 Co and 1 Si (×2); N to 1 Si", "H*": "H to 1 Co and 1 Si"}, "along_the_path": {"before": {"eV_against_the_top_on_the_structures_mesh": -0.3, "parting_C5–H6_Å": 1.16, "bonded": "C to 1 Co and 1 Si (×2); N to 1 Si; H to 1 Co"}, "top": {"eV_against_the_top_on_the_structures_mesh": 0.0, "parting_C5–H6_Å": 1.68, "bonded": "C to 1 Co and 1 Si (×2); N to 1 Si; H to 1 Co and 1 Si"}, "after": {"eV_against_the_top_on_the_structures_mesh": -0.03, "parting_C5–H6_Å": 2.0, "bonded": "C to 1 Co and 1 Si (×2); N to 1 Si; H to 1 Co and 1 Si"}}, "at_the_top": {"bonds_to_the_slab_Å": {"C1–Si(s)": [1.91], "C1–Co(s)": [2.03], "N3–Si(s)": [1.86], "C5–Si(s)": [1.92], "C5–Co(s)": [2.09], "H6–Co(s)": [1.54], "H6–Si(s)": [1.9]}, "own_bonds_Å": {"C1–N3": 1.47, "N3–C4": 1.33, "C4–C5": 1.44, "C4–C8": 1.5}, "bader_charge_e": -2.01, "bader_charges_e": {"C1": -0.53, "N3": -1.38, "C4": 0.54, "C5": -0.71, "C8": 0.02}, "work_function_eV": {"clean": 5.15, "with_it": 4.23}, "d_band_centre_of_the_bonded_atoms_when_clean_eV": -1.26, "largest_move_of_a_slab_atom_Å": 0.25, "wavenumbers_cm-1": "604i 67i 109 161 265 298 341 396 420 477 556 579 625 655 738 840 871 953 992 1029 1123 1155 1298 1342 1388 1424 1445 1726 2935 2982 2989 3005 3042", "structure_Å": "C1 0.00 0.00 1.20; H2 0.55 -0.53 1.99; N3 -0.28 1.42 1.47; C4 -1.40 1.88 2.02; C5 -2.05 3.00 1.39; H6 -0.95 4.19 0.93; H7 -2.61 3.69 2.04; C8 -2.03 1.17 3.18; H9 -1.70 1.66 4.12; H10 -3.13 1.22 3.14; H11 -1.72 0.12 3.22; Co(s) 0.72 0.13 -0.69; Si(s) -1.29 -0.91 0.13; Si(s) 0.57 2.29 0.07; Co(s) -1.25 3.57 -0.45; Si(s) -3.21 2.34 0.01; Si(s) -1.23 5.83 0.01"}}, "run_times": ["a search for a fragment's poses with the learned potential PET-MAD (119 atoms): 821 s on 16 vCPUs (AMD EPYC).", "a search for a step's saddles with the learned potential PET-MAD (119 atoms): 839 s on 16 vCPUs (AMD EPYC).", "rev-vdW-DF2 search for a saddle and its ends in our DFT code, with the learned potential PET-MAD choosing the steps (119 atoms): 500 s on 16 vCPUs (AMD EPYC).", "rev-vdW-DF2 relaxation of a slab in our DFT code (108 atoms): 32 s on 16 vCPUs (AMD EPYC).", "rev-vdW-DF2 single point on a slab in our DFT code, with a search for lower electronic states, 3 runs (108 to 119 atoms): 19 to 908 s each on 16 vCPUs (AMD EPYC, Intel Xeon).", "r²SCAN+rVV10 single point on a slab in our DFT code, with a search for lower electronic states, 2 runs (108 to 119 atoms): 115 to 230 s each on 16 vCPUs (AMD EPYC, Intel Xeon).", "optB88-vdW single point on a slab in our DFT code, with a search for lower electronic states, 2 runs (108 to 119 atoms): 45 to 161 s each on 16 vCPUs (AMD EPYC, Intel Xeon).", "RPBE single point on a slab in our DFT code, with a search for lower electronic states, 2 runs (108 to 119 atoms): 34 to 40 s each on 16 vCPUs (AMD EPYC).", "searches for saddles and their ends with a learned potential, and not DFT (119 atoms): 19 s on one shared H100.", "rev-vdW-DF2 force constants of an adsorbate by finite differences in our DFT code, 2 runs (119 atoms): 461 to 789 s each on 16 vCPUs (AMD EPYC, Intel Xeon)."]}